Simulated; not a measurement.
{"material": "amorphous SiO₂/largely crystalline HfO₂ with an oxide layer of 50% P and 50% U", "family": "dipole layers between amorphous silica and largely crystalline hafnia", "design": {"dopant": "U", "codopant": "P", "share": 50}, "added_cations_1e14_per_cm2": {"P": 3.63, "U": 3.63}, "method": "Learned potentials made this structure. NEP89 quenched the two films, and PET-MAD relaxed them, and then, with every mass set to 25 u, melted the middle of the stack at 5000 K, held it at 3200 K for 4.5 ps, cooled it to 1400 K in 9 ps and then to 100 K, and relaxed it. r²SCAN at 500 eV (PAW, Γ point, dipole correction) then relaxed it for up to 12 steps, towards 0.12 eV/Å. Atoms tagged 0 stayed where the potentials put them, and those tagged 2 moved as one body. The undoped stacks' and crystalline oxides' values were calculated beforehand in the DFT code, with the same PAW files. A threshold shift is the vacuum step of a blank, which is the same stack with a layer of HfO₂, less this stack's. In trials with P alone, no chain of bonds joined the silica to the hafnia in 3 of 16 cells. The shift of such a cell is that of two separate faces with the oxide between them, and not of a bonded gate stack.", "check_against_measurements": "This method missed its check: for six elements, differences between mean shifts were 0.32 V off, where 0.25 was allowed and predicting no change gives 0.44. That supports a large change's direction, and not its size. The other quantities are unchecked. No measured shift was compared for P. No measured shift was compared for U.", "limits": "There is no silicon channel, gate metal or fixed charge, and the layer was put at the interface by hand. The potentials have no explicit long-range electrostatics. PET-MAD's energies favour large dipoles more than r²SCAN's do, so it probably exaggerates differences between layers. The slab's free faces can set its gap. The melt's height is fixed by an assumed volume for each oxide, which the added thickness mostly repeats.", "note": "This is one small glass. Its step scatters from glass to glass by 0.6 to 1.2 V, depending on the layer, so only the mean of many is a prediction. A state's shares are as the DFT code divides it among the atoms, and another division would give other shares.", "zero_of_the_shifts": "The blank only adds HfO₂ to HfO₂, which should shift nothing, yet its vacuum step lies 0.26 ± 0.05 V from that of the stack with no layer, for an unknown cause. So the zero of these shifts is unsure by about that much, and those from the blank were mostly more negative than the measured ones.", "threshold_shift_of_all_cells_V": {"mean": -0.467, "standard_error": 0.073, "cells": 119, "mean_from_the_stack_with_no_layer": -0.19}, "r2SCAN": {"vacuum_step_hafnia_less_silica_eV": -1.456, "slab_gap_eV": 1.388, "highest_filled_state_shares": {"Si": 0.03, "O": 0.86, "Hf": 0.0, "P": 0.0, "U": 0.11}, "lowest_empty_state_shares": {"Si": 0.0, "O": 0.12, "Hf": 0.0, "P": 0.0, "U": 0.87}, "threshold_shift_V": -0.084, "largest_force_left_eV_per_angstrom": 0.101, "dopants": {"P": {"effective_coordination_number": 3.96, "oxygen_bond_angstrom": 1.537, "share_of_its_oxygens_on_Si": 0.19, "share_of_its_oxygens_on_Hf": 0.5}, "U": {"effective_coordination_number": 4.83, "oxygen_bond_angstrom": 2.047, "share_of_its_oxygens_on_Si": 0.23, "share_of_its_oxygens_on_Hf": 0.36}}, "Si_O_Si_bridges": 44, "oxygens_on_one_Si": 8, "O_O_bonds": 0}, "structure_from_the_learned_potentials": {"cell_angstrom": [10.5, 10.5, 31.0], "elements": "Si O Si O O O O Si Si Si O Si Si O O O O O Si O O O Si Si O O Si O O Si Si O Si O O O O O Si O O Si O O O O O Si Si O O O O Si Si O O O O O O Si Si O O O O Si O Si O O O Hf Hf O Hf Hf O Hf Hf O O O O O O O O O Hf Hf Hf O O O O O O O Hf Hf Hf Hf O O O O Hf O O O Hf O O Hf O O O O O Hf O O O O O Hf O O O O Hf O Hf Hf Hf Hf O O O O O Hf P O U U O O U P P O O O O O U P O O O O O O O O O O O O O O", "tags": "111110010000110110011101010101100001001110000101001011000001110010111011222111211211211111222111121211121212111112122212112122121112111112111221111111111111111111111111111111", "positions_angstrom": [[6.16, 5.882, 9.704], [9.988, 6.6, 13.225], [1.726, 3.778, 10.784], [4.526, 1.565, 13.644], [7.115, 0.107, 9.847], [4.228, 0.771, 6.188], [3.615, 0.023, 8.542], [0.701, 6.772, 10.156], [8.544, 1.323, 6.303], [1.654, 8.799, 6.808], [7.317, 7.693, 6.285], [6.32, 3.353, 6.34], [10.154, 8.091, 12.625], [7.578, 3.318, 10.262], [10.498, 6.438, 8.729], [9.024, 4.454, 12.238], [10.471, 7.894, 11.032], [3.289, 8.769, 6.639], [4.272, 9.977, 7.157], [6.936, 5.657, 11.126], [8.808, 8.998, 12.623], [0.813, 8.797, 13.528], [1.027, 1.058, 6.019], [6.176, 3.024, 9.412], [3.034, 5.487, 8.204], [8.677, 0.21, 14.525], [7.544, 6.204, 6.927], [2.241, 7.193, 9.996], [8.376, 9.32, 8.168], [7.225, 3.262, 14.496], [7.579, 4.233, 11.64], [3.107, 3.1, 7.314], [0.102, 6.146, 7.149], [7.594, 2.522, 5.755], [7.888, 10.376, 5.888], [6.844, 3.521, 12.938], [9.104, 5.886, 6.62], [1.35, 9.315, 8.349], [0.294, 1.218, 10.987], [9.729, 0.383, 10.073], [3.191, 3.096, 16.369], [2.081, 4.222, 7.849], [1.308, 1.248, 7.624], [0.946, 4.78, 6.842], [2.177, 1.953, 5.241], [0.3, 2.813, 11.052], [8.712, 1.345, 7.948], [6.358, 0.728, 11.123], [7.343, 9.203, 6.888], [6.665, 4.953, 6.347], [5.513, 1.947, 10.428], [1.139, 9.95, 5.761], [5.956, 10.044, 14.246], [3.365, 6.048, 9.698], [8.544, 0.18, 9.072], [5.803, 9.532, 7.28], [6.145, 2.661, 7.818], [0.892, 7.412, 6.499], [7.179, 6.339, 8.506], [10.254, 0.703, 12.449], [1.443, 3.644, 9.178], [8.814, 0.104, 12.914], [2.012, 0.276, 8.736], [4.918, 3.121, 5.503], [0.652, 5.358, 11.133], [10.025, 1.533, 5.659], [1.685, 0.688, 10.265], [10.398, 5.14, 12.659], [5.458, 4.458, 9.364], [3.613, 2.255, 6.014], [4.822, 6.794, 9.814], [7.573, 0.905, 12.211], [2.043, 9.717, 23.91], [9.049, 8.046, 25.041], [0.31, 5.609, 23.432], [0.178, 6.476, 21.573], [9.071, 2.731, 22.815], [8.983, 2.541, 18.814], [9.058, 4.62, 23.938], [4.092, 5.524, 19.671], [5.506, 8.029, 21.277], [7.3, 6.801, 25.168], [5.704, 1.932, 20.847], [7.366, 1.103, 22.604], [5.547, 1.654, 24.615], [3.504, 3.655, 19.184], [0.246, 9.074, 21.863], [7.339, 9.018, 21.653], [8.917, 7.277, 19.415], [5.83, 4.528, 19.929], [3.79, 0.318, 24.448], [7.291, 0.318, 24.459], [5.546, 8.054, 25.034], [3.555, 8.833, 21.337], [3.782, 3.766, 22.315], [3.163, 6.18, 17.758], [0.651, 6.951, 17.694], [3.802, 9.24, 25.751], [9.132, 1.738, 20.788], [9.05, 1.65, 24.631], [0.286, 0.307, 20.707], [7.478, 5.763, 19.517], [3.67, 10.289, 19.804], [3.81, 5.612, 23.431], [3.891, 6.316, 21.482], [2.048, 1.654, 24.613], [7.346, 6.439, 21.47], [2.038, 7.147, 23.234], [4.356, 7.978, 17.064], [3.775, 1.312, 22.709], [8.602, 4.204, 19.708], [1.966, 6.239, 19.759], [2.111, 2.698, 22.89], [5.56, 4.626, 23.928], [5.529, 7.05, 19.452], [0.289, 0.316, 24.458], [5.54, 7.146, 23.228], [3.799, 6.799, 25.171], [7.204, 1.565, 18.787], [0.295, 9.236, 25.759], [2.969, 8.262, 15.776], [7.273, 0.419, 20.672], [7.289, 9.239, 25.759], [8.306, 9.275, 17.061], [2.059, 4.624, 23.929], [0.3, 6.795, 25.178], [7.32, 3.67, 22.451], [7.314, 5.61, 23.43], [0.34, 3.676, 22.378], [5.667, 9.557, 16.83], [2.153, 0.918, 20.521], [5.548, 9.719, 23.899], [5.386, 2.713, 19.01], [9.056, 9.877, 19.804], [10.002, 8.63, 18.205], [9.049, 7.966, 21.351], [5.489, 2.694, 22.79], [2.046, 8.049, 25.039], [4.075, 1.291, 18.464], [0.34, 9.333, 16.438], [0.377, 1.176, 22.611], [9.052, 7.143, 23.233], [9.043, 9.713, 23.913], [1.751, 7.766, 21.23], [6.312, 5.178, 16.611], [2.35, 0.546, 16.556], [2.692, 2.979, 13.905], [7.231, 0.033, 16.02], [0.583, 2.67, 15.934], [0.985, 9.048, 19.542], [2.126, 2.426, 17.702], [9.581, 2.786, 16.086], [1.671, 5.981, 18.23], [1.269, 4.536, 18.024], [6.871, 4.678, 15.247], [2.556, 2.822, 11.842], [7.406, 5.81, 17.471], [5.207, 10.356, 11.903], [1.76, 9.79, 15.108], [4.777, 0.085, 13.418], [8.885, 3.097, 14.722], [1.772, 1.334, 14.037], [0.474, 1.8, 18.738], [0.897, 4.316, 13.551], [3.052, 4.858, 10.727], [3.457, 8.868, 18.528], [8.992, 1.504, 16.767], [9.22, 3.824, 17.147], [6.641, 1.978, 15.289], [3.723, 4.433, 13.949], [5.319, 6.288, 16.313], [3.51, 9.784, 13.677], [5.614, 9.843, 20.165], [5.754, 3.945, 17.327]]}, "structure_after_r2SCAN": {"cell_angstrom": [10.5, 10.5, 31.0], "elements": "Si O Si O O O O Si Si Si O Si Si O O O O O Si O O O Si Si O O Si O O Si Si O Si O O O O O Si O O Si O O O O O Si Si O O O O Si Si O O O O O O Si Si O O O O Si O Si O O O Hf Hf O Hf Hf O Hf Hf O O O O O O O O O Hf Hf Hf O O O O O O O Hf Hf Hf Hf O O O O Hf O O O Hf O O Hf O O O O O Hf O O O O O Hf O O O O Hf O Hf Hf Hf Hf O O O O O Hf P O U U O O U P P O O O O O U P O O O O O O O O O O O O O O", "tags": "111110010000110110011101010101100001001110000101001011000001110010111011222111211211211111222111121211121212111112122212112122121112111112111221111111111111111111111111111111", "positions_angstrom": [[6.122, 5.938, 9.672], [9.949, 6.727, 13.191], [1.686, 3.867, 10.783], [4.43, 1.733, 13.581], [7.111, 0.111, 9.85], [4.228, 0.771, 6.188], [3.615, 0.023, 8.542], [0.688, 6.85, 10.129], [8.544, 1.323, 6.303], [1.654, 8.799, 6.808], [7.317, 7.693, 6.285], [6.32, 3.353, 6.34], [10.134, 8.215, 12.58], [7.572, 3.412, 10.22], [10.498, 6.438, 8.729], [8.993, 4.573, 12.184], [10.446, 7.976, 10.991], [3.289, 8.769, 6.639], [4.272, 9.977, 7.157], [6.898, 5.763, 11.093], [8.785, 9.123, 12.593], [0.788, 8.936, 13.457], [1.027, 1.058, 6.019], [6.17, 3.086, 9.387], [3.034, 5.487, 8.204], [8.579, 0.357, 14.498], [7.544, 6.204, 6.927], [2.228, 7.249, 9.963], [8.376, 9.32, 8.168], [7.155, 3.542, 14.417], [7.553, 4.347, 11.576], [3.107, 3.1, 7.314], [0.102, 6.146, 7.149], [7.594, 2.522, 5.755], [7.888, 10.376, 5.888], [6.77, 3.671, 12.857], [9.104, 5.886, 6.62], [1.35, 9.315, 8.349], [0.281, 1.284, 10.97], [9.711, 0.426, 10.089], [3.091, 3.329, 16.273], [2.081, 4.222, 7.849], [1.308, 1.248, 7.624], [0.946, 4.78, 6.842], [2.177, 1.953, 5.241], [0.28, 2.881, 11.047], [8.712, 1.345, 7.948], [6.359, 0.795, 11.09], [7.343, 9.203, 6.888], [6.665, 4.953, 6.347], [5.517, 2.005, 10.401], [1.139, 9.95, 5.761], [5.904, 10.317, 14.28], [3.343, 6.095, 9.678], [8.544, 0.18, 9.072], [5.803, 9.532, 7.28], [6.145, 2.661, 7.818], [0.892, 7.412, 6.499], [7.179, 6.339, 8.506], [10.232, 0.818, 12.45], [1.456, 3.653, 9.186], [8.785, 0.227, 12.889], [2.012, 0.276, 8.736], [4.918, 3.121, 5.503], [0.631, 5.442, 11.111], [10.025, 1.533, 5.659], [1.669, 0.735, 10.259], [10.353, 5.272, 12.618], [5.427, 4.505, 9.348], [3.613, 2.255, 6.014], [4.791, 6.853, 9.772], [7.557, 1.03, 12.176], [1.913, 10.168, 23.742], [8.919, 8.496, 24.872], [0.18, 6.06, 23.264], [0.05, 6.941, 21.406], [8.931, 3.184, 22.656], [8.87, 2.931, 18.68], [8.928, 5.07, 23.77], [3.978, 5.849, 19.566], [5.409, 8.418, 21.108], [7.169, 7.251, 25.0], [5.565, 2.302, 20.684], [7.209, 1.57, 22.458], [5.417, 2.104, 24.447], [3.418, 3.972, 19.052], [0.16, 9.533, 21.706], [7.221, 9.449, 21.568], [8.799, 7.678, 19.271], [5.743, 4.92, 19.762], [3.66, 0.769, 24.279], [7.161, 0.768, 24.291], [5.416, 8.505, 24.866], [3.457, 9.274, 21.227], [3.653, 4.227, 22.115], [3.056, 6.482, 17.66], [0.545, 7.241, 17.586], [3.671, 9.691, 25.582], [8.958, 2.157, 20.674], [8.919, 2.1, 24.463], [0.17, 0.78, 20.518], [7.394, 6.142, 19.354], [3.626, 10.71, 19.707], [3.679, 6.063, 23.263], [3.828, 6.763, 21.316], [1.918, 2.104, 24.445], [7.156, 6.891, 21.269], [1.908, 7.597, 23.066], [4.372, 8.264, 17.189], [3.629, 1.765, 22.533], [8.529, 4.621, 19.567], [1.855, 6.568, 19.656], [1.975, 3.165, 22.742], [5.43, 5.077, 23.76], [5.326, 7.441, 19.16], [0.158, 0.766, 24.29], [5.41, 7.596, 23.06], [3.669, 7.249, 25.003], [7.099, 1.922, 18.609], [0.165, 9.686, 25.591], [2.93, 8.629, 15.856], [7.169, 0.808, 20.557], [7.158, 9.689, 25.591], [8.235, 9.627, 16.998], [1.928, 5.074, 23.761], [0.17, 7.245, 25.009], [7.186, 4.131, 22.277], [7.184, 6.061, 23.262], [0.204, 4.135, 22.218], [5.635, 9.829, 16.837], [2.057, 1.378, 20.205], [5.418, 10.169, 23.73], [5.326, 3.085, 18.841], [8.94, 10.262, 19.724], [9.933, 8.935, 18.071], [8.953, 8.444, 21.194], [5.365, 3.133, 22.623], [1.915, 8.5, 24.871], [4.076, 1.63, 18.286], [0.258, 9.535, 16.23], [0.294, 1.634, 22.421], [8.922, 7.593, 23.064], [8.913, 10.164, 23.745], [1.638, 8.206, 21.06], [6.224, 5.534, 16.44], [2.04, 0.892, 16.787], [2.63, 3.171, 13.931], [7.146, 0.386, 16.003], [0.519, 2.994, 15.825], [0.849, 9.406, 19.387], [2.057, 2.662, 17.7], [9.524, 3.095, 15.969], [1.563, 6.272, 18.135], [1.168, 4.827, 17.931], [6.811, 5.0, 15.094], [2.503, 2.938, 11.905], [7.319, 6.159, 17.31], [5.202, 10.459, 11.907], [1.748, 9.983, 15.029], [4.732, 0.264, 13.381], [8.809, 3.353, 14.604], [1.732, 1.373, 14.119], [0.225, 2.104, 18.692], [0.877, 4.467, 13.508], [3.021, 4.927, 10.733], [3.337, 9.257, 18.488], [8.936, 1.814, 16.65], [9.112, 4.157, 16.985], [6.544, 2.301, 15.268], [3.701, 4.593, 13.896], [5.238, 6.646, 16.141], [3.502, 9.906, 13.65], [5.557, 10.189, 19.985], [5.647, 4.313, 17.159]]}, "run_times": ["melt and quench of 2 cells with the learned potential PET-MAD, 64 runs (174 atoms): 2,369 to 5,615 s each on 4 vCPUs (AMD EPYC, Intel Xeon).", "r²SCAN relaxation, 128 runs (174 atoms): 483 to 8,116 s each on 16 vCPUs (AMD EPYC, Intel Xeon).", "HSE06 single point, 4 runs (174 atoms): 619 to 844 s each on 16 vCPUs (AMD EPYC)."]}